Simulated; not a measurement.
{"material": "amorphous SiO₂/largely crystalline HfO₂ with an oxide layer of 75% Sc and 25% C", "family": "dipole layers between amorphous silica and largely crystalline hafnia", "design": {"dopant": "Sc", "codopant": "C", "share": 25}, "added_cations_1e14_per_cm2": {"C": 1.81, "Sc": 5.44}, "method": "Learned potentials made this structure. NEP89 quenched the two films, and PET-MAD relaxed them, and then, with every mass set to 25 u, melted the middle of the stack at 5000 K, held it at 3200 K for 4.5 ps, cooled it to 1400 K in 9 ps and then to 100 K, and relaxed it. r²SCAN at 500 eV (PAW, Γ point, dipole correction) then relaxed it for up to 12 steps, towards 0.12 eV/Å. Atoms tagged 0 stayed where the potentials put them, and those tagged 2 moved as one body. The undoped stacks' and crystalline oxides' values were calculated beforehand in the DFT code, with the same PAW files. A threshold shift is the vacuum step of a blank, which is the same stack with a layer of HfO₂, less this stack's. In trials with C alone, no chain of bonds joined the silica to the hafnia in 12 of 16 cells. The shift of such a cell is that of two separate faces with the oxide between them, and not of a bonded gate stack. About half of the carbon was free CO₂.", "check_against_measurements": "This method missed its check: for six elements, differences between mean shifts were 0.32 V off, where 0.25 was allowed and predicting no change gives 0.44. That supports a large change's direction, and not its size. The other quantities are unchecked. No measured shift was compared for C. Measured with Sc alone, in other stacks: −0.05 V for a whole film of its oxide, with fixed charge taken out (Adachi et al., ECS Transactions 11(4), 157, 2007).", "limits": "There is no silicon channel, gate metal or fixed charge, and the layer was put at the interface by hand. The potentials have no explicit long-range electrostatics. PET-MAD's energies favour large dipoles more than r²SCAN's do, so it probably exaggerates differences between layers. The slab's free faces can set its gap. The melt's height is fixed by an assumed volume for each oxide, which the added thickness mostly repeats.", "note": "This is one small glass. Its step scatters from glass to glass by 0.6 to 1.2 V, depending on the layer, so only the mean of many is a prediction. A state's shares are as the DFT code divides it among the atoms, and another division would give other shares.", "zero_of_the_shifts": "The blank only adds HfO₂ to HfO₂, which should shift nothing, yet its vacuum step lies 0.26 ± 0.05 V from that of the stack with no layer, for an unknown cause. So the zero of these shifts is unsure by about that much, and those from the blank were mostly more negative than the measured ones. This layer's mean shift is negative from the blank and positive from the stack with no layer, so the calculation doesn't show which way it moves a threshold.", "threshold_shift_of_all_cells_V": {"mean": -0.112, "standard_error": 0.085, "cells": 128, "mean_from_the_stack_with_no_layer": 0.152}, "r2SCAN": {"vacuum_step_hafnia_less_silica_eV": -1.748, "slab_gap_eV": 3.99, "highest_filled_state_shares": {"O": 0.95, "Si": 0.0, "Hf": 0.02, "Sc": 0.01, "C": 0.01}, "lowest_empty_state_shares": {"O": 0.43, "Si": 0.0, "Hf": 0.56, "Sc": 0.01, "C": 0.0}, "threshold_shift_V": 0.772, "largest_force_left_eV_per_angstrom": 0.119, "dopants": {"C": {"effective_coordination_number": 2.97, "oxygen_bond_angstrom": 1.287, "share_of_its_oxygens_on_Si": 0.0, "share_of_its_oxygens_on_Hf": 0.67}, "Sc": {"effective_coordination_number": 4.64, "oxygen_bond_angstrom": 2.069, "share_of_its_oxygens_on_Si": 0.35, "share_of_its_oxygens_on_Hf": 0.57}}, "Si_O_Si_bridges": 44, "oxygens_on_one_Si": 8, "O_O_bonds": 0}, "structure_from_the_learned_potentials": {"cell_angstrom": [10.5, 10.5, 29.0], "elements": "O O O O O O Si O Si Si Si O O O O O Si Si Si O O O O O O Si Si Si O O O Si O O O O Si O O O O Si O O O O Si Si O O Si Si O O Si O O O O O Si Si Si Si O O O Si O O O Si O O Hf O O Hf O Hf O O O Hf O Hf O O O O Hf O Hf Hf Hf Hf O O O O O O Hf O O O Hf O Hf O O O O Hf O O Hf Hf O O O Hf O O Hf O Hf O O O Hf Hf O O O Hf Hf O O O O Hf O O O O O O O Sc C O Sc O Sc O O O O Sc C Sc O Sc O", "tags": "101110011011010001010010011000100001011110010000100011110011111001010101211122122221221112212111211211222111121122221212211221122111221221112221111111111111111111111", "positions_angstrom": [[9.771, 3.095, 11.76], [5.072, 6.774, 6.417], [5.978, 6.486, 10.597], [7.838, 4.77, 11.341], [1.216, 9.289, 12.393], [7.881, 7.636, 6.08], [1.552, 8.604, 6.422], [3.796, 8.801, 12.045], [3.094, 6.191, 9.52], [4.148, 9.952, 6.255], [7.902, 0.342, 11.76], [3.63, 7.744, 9.679], [2.979, 3.093, 6.324], [3.64, 0.121, 10.176], [3.766, 5.393, 8.147], [9.77, 1.144, 8.512], [4.413, 2.364, 6.556], [3.733, 6.457, 14.497], [8.202, 1.289, 8.916], [1.222, 2.64, 13.856], [1.189, 4.68, 7.906], [5.832, 3.13, 6.248], [1.319, 1.411, 11.715], [2.469, 7.542, 7.287], [9.342, 5.638, 5.359], [4.145, 9.065, 10.481], [2.606, 8.938, 13.131], [9.357, 4.074, 5.806], [6.7, 7.83, 8.272], [0.802, 9.751, 7.286], [1.459, 6.411, 9.605], [0.252, 5.694, 8.767], [4.373, 0.968, 5.708], [9.897, 6.681, 7.767], [2.63, 5.498, 5.824], [8.083, 7.535, 10.593], [3.447, 0.871, 8.709], [3.862, 3.026, 12.283], [0.642, 9.98, 9.952], [8.145, 2.735, 9.683], [9.809, 4.837, 9.724], [7.42, 2.819, 6.528], [1.883, 1.278, 8.526], [3.743, 5.486, 13.207], [0.444, 3.66, 5.718], [4.423, 2.023, 8.144], [1.805, 4.212, 6.449], [0.62, 0.262, 8.525], [5.749, 9.092, 10.315], [3.784, 10.035, 7.848], [9.432, 7.019, 6.227], [6.34, 7.835, 6.694], [5.165, 7.129, 14.941], [6.434, 6.101, 17.783], [6.626, 7.807, 9.862], [3.607, 5.206, 10.659], [8.34, 2.939, 5.12], [7.462, 1.465, 7.461], [1.601, 4.224, 11.869], [7.192, 9.78, 12.81], [0.753, 2.916, 12.335], [8.892, 3.83, 10.595], [3.227, 4.479, 12.03], [3.541, 6.37, 6.872], [8.438, 3.956, 7.204], [7.732, 0.255, 10.083], [2.795, 9.296, 5.55], [7.361, 6.285, 11.494], [5.598, 9.187, 6.13], [9.512, 0.156, 11.963], [0.24, 7.899, 5.683], [0.528, 10.457, 11.496], [7.753, 3.103, 21.862], [3.311, 3.303, 17.522], [0.26, 6.516, 19.652], [8.834, 4.881, 16.351], [7.752, 10.104, 21.863], [3.914, 1.349, 22.359], [7.697, 8.089, 15.901], [1.249, 6.598, 23.454], [7.796, 1.351, 23.82], [10.281, 6.6, 22.061], [10.28, 3.1, 22.063], [5.924, 3.134, 20.112], [2.543, 4.849, 23.831], [1.249, 3.098, 23.455], [0.32, 9.8, 17.908], [4.632, 1.051, 17.28], [6.969, 1.969, 15.84], [7.796, 4.85, 23.818], [6.503, 3.098, 23.449], [9.603, 1.201, 20.306], [9.166, 4.849, 22.347], [10.438, 3.11, 19.804], [2.379, 5.144, 17.469], [7.583, 9.783, 19.663], [0.103, 1.348, 23.875], [6.288, 3.3, 18.033], [5.754, 9.813, 15.09], [5.356, 1.348, 23.88], [3.22, 5.555, 15.73], [8.204, 10.317, 17.839], [1.249, 10.098, 23.455], [0.102, 4.85, 23.877], [2.502, 6.602, 21.873], [4.505, 1.75, 14.759], [8.061, 5.074, 18.327], [9.42, 4.92, 20.222], [4.01, 10.299, 15.807], [10.279, 10.098, 22.064], [2.62, 10.147, 19.158], [4.276, 1.782, 20.177], [5.027, 10.098, 22.068], [6.503, 6.597, 23.448], [2.544, 1.352, 23.832], [5.356, 8.347, 23.88], [2.913, 8.182, 18.755], [9.166, 1.349, 22.347], [6.886, 1.302, 19.566], [2.501, 3.103, 21.872], [7.754, 6.602, 21.862], [5.376, 6.392, 19.687], [4.437, 4.675, 20.285], [2.544, 8.351, 23.829], [3.915, 8.348, 22.358], [6.411, 8.358, 19.011], [3.154, 1.516, 18.63], [5.356, 4.848, 23.88], [7.795, 8.35, 23.817], [4.012, 8.76, 17.082], [0.664, 10.188, 19.983], [7.686, 1.73, 17.701], [0.102, 8.347, 23.877], [5.027, 3.098, 22.068], [2.673, 7.679, 14.137], [6.503, 10.097, 23.449], [9.167, 8.348, 22.347], [6.884, 4.923, 19.988], [1.281, 1.747, 19.288], [4.145, 8.013, 20.276], [5.028, 6.598, 22.066], [3.914, 4.848, 22.359], [2.501, 10.104, 21.873], [9.035, 3.091, 18.35], [10.194, 6.508, 15.672], [0.543, 4.642, 16.53], [1.935, 0.313, 16.67], [0.403, 9.431, 15.77], [1.412, 6.958, 17.975], [6.794, 8.204, 14.055], [10.031, 5.335, 16.163], [7.325, 6.682, 13.024], [2.93, 1.768, 13.414], [2.964, 10.261, 14.021], [5.032, 2.841, 16.426], [1.255, 8.236, 20.126], [3.886, 6.348, 18.323], [9.284, 8.792, 20.176], [1.229, 4.695, 19.271], [5.935, 7.805, 16.893], [0.908, 10.044, 16.75], [6.451, 1.035, 14.1], [9.256, 6.728, 18.319], [9.483, 8.099, 16.697], [7.3, 1.678, 12.445]]}, "structure_after_r2SCAN": {"cell_angstrom": [10.5, 10.5, 29.0], "elements": "O O O O O O Si O Si Si Si O O O O O Si Si Si O O O O O O Si Si Si O O O Si O O O O Si O O O O Si O O O O Si Si O O Si Si O O Si O O O O O Si Si Si Si O O O Si O O O Si O O Hf O O Hf O Hf O O O Hf O Hf O O O O Hf O Hf Hf Hf Hf O O O O O O Hf O O O Hf O Hf O O O O Hf O O Hf Hf O O O Hf O O Hf O Hf O O O Hf Hf O O O Hf Hf O O O O Hf O O O O O O O Sc C O Sc O Sc O O O O Sc C Sc O Sc O", "tags": "101110011011010001010010011000100001011110010000100011110011111001010101211122122221221112212111211211222111121122221212211221122111221221112221111111111111111111111", "positions_angstrom": [[9.722, 3.058, 11.717], [5.072, 6.774, 6.417], [5.946, 6.452, 10.548], [7.828, 4.77, 11.342], [1.133, 9.19, 12.322], [7.881, 7.636, 6.08], [1.552, 8.604, 6.422], [3.756, 8.821, 12.058], [3.088, 6.181, 9.516], [4.148, 9.952, 6.255], [7.848, 0.304, 11.74], [3.61, 7.737, 9.693], [2.979, 3.093, 6.324], [3.635, 0.122, 10.178], [3.766, 5.393, 8.147], [9.77, 1.144, 8.512], [4.413, 2.364, 6.556], [3.598, 6.376, 14.431], [8.202, 1.289, 8.916], [1.174, 2.636, 13.797], [1.189, 4.68, 7.906], [5.832, 3.13, 6.248], [1.251, 1.34, 11.699], [2.469, 7.542, 7.287], [9.342, 5.638, 5.359], [4.121, 9.061, 10.488], [2.51, 8.882, 13.095], [9.357, 4.074, 5.806], [6.7, 7.83, 8.272], [0.802, 9.751, 7.286], [1.454, 6.407, 9.606], [0.252, 5.694, 8.767], [4.373, 0.968, 5.708], [9.897, 6.681, 7.767], [2.63, 5.498, 5.824], [8.038, 7.531, 10.62], [3.447, 0.871, 8.709], [3.808, 2.942, 12.207], [0.604, 9.941, 9.924], [8.115, 2.738, 9.663], [9.795, 4.834, 9.71], [7.42, 2.819, 6.528], [1.883, 1.278, 8.526], [3.654, 5.391, 13.161], [0.444, 3.66, 5.718], [4.423, 2.023, 8.144], [1.805, 4.212, 6.449], [0.62, 0.262, 8.525], [5.725, 9.072, 10.326], [3.784, 10.035, 7.848], [9.432, 7.019, 6.227], [6.34, 7.835, 6.694], [5.012, 7.076, 14.867], [6.284, 5.976, 17.745], [6.6, 7.79, 9.859], [3.594, 5.165, 10.628], [8.34, 2.939, 5.12], [7.462, 1.465, 7.461], [1.562, 4.145, 11.754], [7.121, 9.747, 12.782], [0.702, 2.873, 12.274], [8.864, 3.834, 10.568], [3.179, 4.399, 11.962], [3.541, 6.37, 6.872], [8.438, 3.956, 7.204], [7.713, 0.24, 10.059], [2.795, 9.296, 5.55], [7.304, 6.268, 11.485], [5.598, 9.187, 6.13], [9.453, 0.1, 11.956], [0.24, 7.899, 5.683], [0.457, 10.392, 11.468], [7.564, 3.027, 21.798], [3.159, 3.247, 17.48], [0.101, 6.462, 19.603], [8.723, 4.951, 16.317], [7.564, 10.028, 21.798], [3.726, 1.273, 22.295], [7.423, 8.08, 15.91], [1.06, 6.522, 23.39], [7.608, 1.275, 23.755], [10.092, 6.524, 21.996], [10.091, 3.024, 21.998], [5.769, 3.057, 20.051], [2.355, 4.773, 23.766], [1.061, 3.022, 23.39], [0.186, 9.733, 17.906], [4.486, 0.997, 17.245], [6.827, 1.87, 15.804], [7.608, 4.775, 23.753], [6.315, 3.022, 23.385], [9.419, 1.132, 20.243], [8.978, 4.773, 22.282], [10.267, 3.034, 19.744], [2.241, 5.098, 17.407], [7.406, 9.688, 19.605], [-0.086, 1.273, 23.811], [6.158, 3.202, 17.984], [5.54, 9.797, 14.938], [5.168, 1.272, 23.816], [3.115, 5.482, 15.676], [8.081, 10.192, 17.776], [1.061, 10.022, 23.391], [-0.086, 4.774, 23.812], [2.314, 6.526, 21.809], [4.361, 1.72, 14.724], [7.944, 5.021, 18.267], [9.263, 4.844, 20.164], [3.859, 10.27, 15.766], [10.09, 10.022, 21.999], [2.483, 10.085, 19.116], [4.118, 1.704, 20.118], [4.839, 10.023, 22.003], [6.314, 6.522, 23.384], [2.355, 1.276, 23.767], [5.167, 8.272, 23.816], [2.76, 8.136, 18.704], [8.978, 1.273, 22.283], [6.724, 1.195, 19.49], [2.313, 3.027, 21.807], [7.565, 6.527, 21.798], [5.224, 6.301, 19.634], [4.263, 4.599, 20.209], [2.356, 8.275, 23.764], [3.727, 8.272, 22.293], [6.247, 8.259, 18.948], [2.985, 1.455, 18.581], [5.168, 4.772, 23.816], [7.607, 8.274, 23.752], [3.846, 8.72, 17.013], [0.531, 10.128, 19.959], [7.551, 1.636, 17.652], [-0.087, 8.272, 23.812], [4.839, 3.023, 22.003], [2.535, 7.586, 14.049], [6.315, 10.022, 23.385], [8.978, 8.273, 22.282], [6.73, 4.832, 19.937], [1.136, 1.669, 19.31], [3.982, 7.93, 20.222], [4.839, 6.522, 22.001], [3.726, 4.772, 22.294], [2.313, 10.029, 21.808], [8.899, 3.016, 18.26], [10.001, 6.685, 15.73], [0.439, 4.773, 16.375], [1.748, 0.319, 16.654], [0.088, 9.584, 15.743], [1.291, 6.882, 17.978], [6.633, 8.185, 14.024], [9.893, 5.476, 16.119], [7.174, 6.654, 13.01], [2.843, 1.706, 13.348], [2.77, 10.204, 14.015], [4.886, 2.787, 16.398], [1.097, 8.184, 20.092], [3.787, 6.328, 18.21], [9.096, 8.708, 20.134], [1.045, 4.602, 19.17], [5.675, 7.629, 16.84], [0.698, 10.077, 16.728], [6.32, 1.01, 14.032], [9.081, 6.713, 18.312], [9.164, 8.249, 16.77], [7.238, 1.645, 12.408]]}, "run_times": ["melt and quench of 2 cells with the learned potential PET-MAD, 64 runs (165 atoms): 2,082 to 5,912 s each on 4 vCPUs (AMD EPYC, Intel Xeon).", "r²SCAN relaxation, 128 runs (165 atoms): 123 to 1,053 s each on 16 vCPUs (AMD EPYC, Intel Xeon).", "HSE06 single point, 4 runs (165 atoms): 531 to 640 s each on 16 vCPUs (AMD EPYC, Intel Xeon)."]}